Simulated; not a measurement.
{"formula": "MgTiO3", "space_group": "R-3", "property": "relaxed structure and ground state", "method": {"name": "PBE", "program": "dft", "in_general": "The crystal is relaxed with density functional theory in a plane-wave PAW code, using PBE, a GGA functional, with spin. DFT starts from a learned potential's guess (PET-MAD or PET-OMat) where that lies near the starting structure, and from the starting structure too where the guess goes far. A few collinear magnetic orders are tried wherever a moment survives, and the relaxation keeps the starting symmetry unless such an order lowers it. All this is at 0 K, for perfectly ordered crystals, without zero-point energy, spin–orbit coupling, a Hubbard U or long-range dispersion forces."}, "values": {"volume_Å3_per_atom": 10.52, "density_g_per_cm3": 3.79, "formation_energy_eV_per_atom": -2.951, "band_gap_eV": 3.58, "least_direct_gap_eV": 3.6, "magnetic_order": "none"}, "structure": {"cell": {"a": 5.097, "c": 14.033}, "sites": [["Mg", "6c", 0, 0, 0.1452], ["Ti", "6c", 0, 0, 0.3565], ["O", "18f", 0.0166, 0.3718, 0.9201]], "relaxed_in": "PBE", "starting_structure": "a measured one from the Crystallography Open Database", "before_relaxation": {"space_group": "R-3", "cell": {"a": 5.054, "c": 13.898}, "sites": [["Mg", "6c", 0, 0, 0.1444], ["Ti", "6c", 0, 0, 0.355], ["O", "18f", 0.0174, 0.3726, 0.9203]]}}, "measured": ["Measured at an unlisted temperature: a = 5.054 Å and c = 13.898 Å (Yamanaka, American Mineralogist, 2005; COD 9003758). The relaxed volume is 2.7% larger. In the measured cell, the relaxed fractional coordinates put every atom within 0.03 Å of its measured place."], "notes_on_the_results": {"notes": ["Relaxed MgTiO₃: space group R-3, 10 atoms in the primitive cell, 10.52 Å³ per atom, 3.79 g/cm³", "Neighbours: Mg has 6 O (3 at 2.07 and 3 at 2.18 Å) [MgO₆ octahedron, angles 77 to 102°]. Ti has 6 O (3 at 1.87 and 3 at 2.13 Å) [TiO₆ octahedron, uneven bonds, angles 79 to 103°]. O has 2 Ti at 1.87 and 2.13 Å and 2 Mg at 2.07 and 2.18 Å. The shortest Mg–Ti distance is 2.97 Å, Mg–Mg 3.00 Å and Ti–Ti 3.01 Å.", "Formation energy: −2.951 eV per atom, from hcp Mg (space group P6_3/mmc), hcp Ti (space group P6_3/mmc) and O₂ molecules.", "Magnetism: no moments survive from a start with parallel spins.", "Band gap (PBE): 3.58 eV, indirect, from a point near k = (0.42, −0.4, 0.34) to a point near k = (0.14, 0.36, 0.43). At their nearest, the two edges' k-points lie 0.21 Å⁻¹ apart. The least direct gap is 3.60 eV, at a point near k = (0.02, 0.43, 0.32). Here k is in the reciprocal axes of the conventional cell."]}, "run_times": {"this_calculation": ["PBE single point, 2 runs (10 atoms): 9 s (432 k-points) and 13 s (98 k-points, spin-polarised) on 4 vCPUs (Intel Xeon).", "PBE relaxation (10 atoms, 98 k-points, 8 steps): 13 s on 4 vCPUs (Intel Xeon).", "PBE single point with band energies, 3 runs (10 atoms, 98 k-points): from 2 s (bands at 30 k-points) to 12 s (bands at 92 k-points) on 4 vCPUs, summing to 19 s.", "Together these used 3.6 vCPU-minutes."]}}